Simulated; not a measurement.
{"material": "Fd-3m Pd₁₃Te₃(100) on Fm-3m TaN(100)", "family": "joints between two conductors", "design": {"substrate": "TaN Fm-3m", "film": "Pd13Te3", "fit": 1}, "method": "One abrupt interface between two stoichiometric slabs in vacuum, at 0 K, with the film strained to the substrate. Indices are on the axes of each space group's standard setting. Each crystal was relaxed beforehand in r²SCAN+rVV10 in VASP. The learned potential PET-MAD ranked its faces and endings, and with D3 chose the arrangement, and but for magnetic metals and some other magnets set the film's thinning and inner displacements and each slab's far face, which DFT holds as they are. r²SCAN+rVV10 in our DFT code (PAW, 480 eV, dipole correction) relaxed up to 6 Å on each side of the interface, and the same atoms of each slab alone, for up to three pairs of endings. The values are those of the pair with the highest work of separation less the cost of its two cuts, which is the potential's less what the bare slabs gain in DFT.", "check_against_measurements": {"summary": "The works were compared with published values for 30 pairs. The 6 pairs of solid elements, whose values rest on estimated surface energies, were 0.27 J/m² off (root mean square), but the 24 of a metal on a carbide, nitride or boride, mostly measured as liquid drops and then raised by 28% (the median by which the solid metals' calculated surface energies exceed their liquids' measured surface tensions), were 1.3 J/m² too high on average, and their differences hardly beat predicting none (1.15 against 1.26 J/m²). The work functions of 41 faces, nearly all of elements, were 0.31 eV off, and 0.11 eV too low on average. Works between other compounds, and the distance, are unchecked. About a fifth of the library was added after this comparison: most of its magnets, ordered alloys and semimetals, every crystal of over 24 atoms, and those with Pr, Nd or a noble gas.", "properties": {"work of separation": {"bar": "missed, with an error in a change of 1.18 J/m², against a bar of 0.45 and 1.44 for predicting no change", "least_change_taken_as_resolved": "1.45 J/m²"}, "contact potential": {"bar": "missed, with an error in a change of 0.41 eV, against a bar of 0.30 and 0.82 for predicting no change", "least_change_taken_as_resolved": "0.45 eV"}}}, "warnings": ["Only those faces of Pd₁₃Te₃ that have small cells were tried, so it may have one of lower energy.", "Nothing tests how far the two crystals would react in time, or whether this interface could be grown. Other faces, endings or oxygen contents can give very different values."], "substrate": {"formula": "TaN", "space_group": "Fm-3m", "lattice_lengths_A": [4.389, 4.389, 4.389], "face": "(100)", "cells_in_the_ending": 1, "outer_planes_before_relaxing": "TaN, TaN at 2.2 Å", "on_the_relaxed_bare_face": "each element's outermost atom lies at a depth of 0.0 Å for N and 0.4 Å for Ta", "bare_work_function_eV": 3.09}, "film": {"formula": "Pd13Te3", "space_group": "Fd-3m", "lattice_lengths_A": [12.745, 12.745, 12.745], "face": "(100)", "cells_in_the_ending": 1, "outer_planes_before_relaxing": "Pd₆Te, Pd at 0.3 Å, Pd₆Te₂ at 1.8 Å", "on_the_relaxed_bare_face": "each element's outermost atom lies at a depth of 0.0 Å for Te and 0.1 Å for Pd", "note": "The lattice lengths are the unstrained crystal's, and the bare levels the strained film's.", "bare_work_function_eV": 4.74}, "fit": "1 cell of Pd₁₃Te₃(100) on 8 of TaN(100), with [01-1] along [001], in 77.0 Å² and 160 atoms; the film is strained by −2.6% and −2.6% in the plane and +4.9% along its normal", "values": {"work_of_separation_J_per_m2": 2.44, "shortest_distance_across_A": 2.41, "contact_potential_eV": 1.65}, "standard_errors": {"work_of_separation_J_per_m2": 0.02, "contact_potential_eV": 0.02, "shortest_distance_across_A": 0.09}, "definitions": {"work_of_separation_J_per_m2": "The energy to part the interface into two relaxed slabs, with the film still strained.", "shortest_distance_across_A": "The shortest distance between an atom of the substrate and one of the film.", "contact_potential_eV": "The film's work function less the substrate's, on the bare faces that join.", "standard_errors": "Rough allowances for tied endings, a field in a slab, charge in r²SCAN's bands or a semimetal's gap on the k-mesh. They aren't statistical, and leave out the method's own error."}, "search": ["the learned potential PET-MAD, with D3's dispersion, relaxed 30 placings of 3 pairs of endings, and has a work of separation of 2.31 J/m² for this one", "TaN ends, before relaxing and in one cell of its face, in TaN, TaN at 2.2 Å", "Pd₁₃Te₃ ends, before relaxing and in one cell of its face, in Pd₆Te, Pd at 0.3 Å, Pd₆Te₂ at 1.8 Å"], "other_endings": ["in the same DFT with Pd₁₃Te₃ ending in Pd₃Te, Pd₆Te at 1.6 Å, Pd at 1.8 Å (the cut goes through a plane of Pd₆Te₂, and leaves it partly filled, with Pd₃Te), which ranks 0.03 J/m² behind: contact potential +1.61 eV and work of separation 2.40 J/m², with a bare work function of 4.70 eV for Pd₁₃Te₃ and Pd–N nearest across (its joined cell's furthest atom, of Pd, moved 1.37 Å; less sure, for a rearranged joined cell)", "in the same DFT with Pd₁₃Te₃ ending in Pd₃Te, Pd₆Te at 1.7 Å, Pd at 1.9 Å (the cut goes through a plane of Pd₆Te₂, and leaves it partly filled, with Pd₃Te), which ranks 0.08 J/m² behind: contact potential +1.68 eV and work of separation 2.35 J/m², with a bare work function of 4.77 eV for Pd₁₃Te₃ and Pd–N nearest across (its joined cell's furthest atom, of Pd, moved 2.23 Å; less sure, for a rearranged joined cell)", "another pair of endings ties with the first, in this ranking or in the potential's alone, so its values could have come first"], "bonding": "shortest distance across 2.41 Å (Pd–Ta, the film's atom first); contacts within 1.17 times their covalent radii and 0.7 Å of both atoms' shortest: Pd–Ta 9.1 per nm² at 2.41–2.60 Å, Te–Ta 1.3 per nm² at 2.83 Å", "structure": {"cell_A": [[6.206, 6.206, 0.0], [-6.206, 6.206, 0.0], [0.0, 0.0, 40.32]], "symbols": "Ta N Ta N Ta N Ta N Ta N Ta N Ta N Ta N Ta N Ta N Ta N Ta N Ta N Ta N Ta N Ta N Ta N Ta N Ta N Ta N Ta N Ta N Ta N Ta N Ta N Ta N Ta N Ta N Ta N Ta N Ta N Ta N Ta N Ta N Ta N Ta N Ta N Ta N Ta N Ta N Ta N Ta N Ta N Ta N Ta N Ta N Ta N Ta N Pd Pd Pd Pd Te Te Pd Pd Pd Pd Pd Pd Pd Pd Te Pd Pd Pd Pd Pd Te Te Pd Pd Pd Pd Pd Pd Pd Pd Te Pd Pd Pd Pd Pd Te Te Pd Pd Pd Pd Pd Pd Pd Pd Te Pd Pd Pd Pd Pd Te Te Pd Pd Pd Pd Pd Pd Pd Pd Te Pd", "substrate_atoms": 96, "positions_from_the_learned_potential_A": [[-1.83, 4.55, 7.78], [2.83, 9.21, 7.42], [2.87, 9.23, 9.71], [-1.79, 4.58, 9.96], [-1.84, 4.57, 12.17], [2.8, 9.22, 11.96], [3.05, 9.25, 14.26], [-1.84, 4.84, 14.26], [-1.75, 4.51, 16.37], [2.74, 9.33, 16.53], [2.89, 9.22, 18.8], [-1.82, 4.62, 18.52], [-1.83, 7.65, 7.78], [-3.38, 6.11, 7.42], [-3.34, 6.13, 9.71], [-1.79, 7.68, 9.96], [-1.84, 7.67, 12.17], [-3.4, 6.11, 11.96], [-3.38, 6.36, 14.25], [-1.57, 7.67, 14.27], [-1.91, 7.77, 16.4], [-3.31, 6.05, 16.51], [-3.36, 6.19, 18.79], [-1.79, 7.71, 18.56], [1.27, 1.45, 7.78], [5.93, 6.11, 7.42], [5.97, 6.13, 9.71], [1.31, 1.48, 9.96], [1.26, 1.46, 12.17], [5.91, 6.11, 11.96], [-0.05, 12.35, 14.25], [1.26, 1.74, 14.25], [1.36, 1.41, 16.36], [5.85, 6.23, 16.51], [5.99, 6.16, 18.79], [1.29, 1.51, 18.5], [1.27, 4.55, 7.78], [-0.28, 3.0, 7.42], [-0.24, 3.02, 9.71], [1.31, 4.58, 9.96], [1.26, 4.57, 12.17], [-0.3, 3.01, 11.96], [-0.27, 3.26, 14.26], [1.54, 4.57, 14.26], [1.19, 4.67, 16.39], [-0.19, 2.95, 16.52], [-0.28, 3.11, 18.8], [1.31, 4.6, 18.54], [1.27, 7.65, 7.78], [-0.28, 6.11, 7.42], [-0.24, 6.13, 9.71], [1.31, 7.68, 9.96], [1.26, 7.67, 12.17], [-0.3, 6.11, 11.96], [-0.05, 6.14, 14.26], [1.28, 7.93, 14.26], [1.37, 7.59, 16.39], [-0.36, 6.22, 16.52], [-0.21, 6.12, 18.78], [1.27, 7.74, 18.54], [1.27, 10.76, 7.78], [-0.28, 9.21, 7.42], [-0.24, 9.23, 9.71], [1.31, 10.79, 9.96], [1.26, 10.77, 12.17], [-0.3, 9.22, 11.96], [-0.26, 9.45, 14.23], [1.53, 10.78, 14.29], [1.18, 10.86, 16.43], [-0.17, 9.12, 16.39], [-0.31, 9.35, 18.55], [1.32, 10.82, 18.59], [4.38, 4.55, 7.78], [2.83, 3.0, 7.42], [2.87, 3.02, 9.71], [4.42, 4.58, 9.96], [4.36, 4.57, 12.17], [2.8, 3.01, 11.96], [-3.15, 9.24, 14.25], [4.38, 4.83, 14.3], [4.47, 4.5, 16.45], [2.74, 3.13, 16.51], [2.85, 3.02, 18.77], [4.37, 4.65, 18.63], [4.38, 7.65, 7.78], [2.83, 6.11, 7.42], [2.87, 6.13, 9.71], [4.42, 7.68, 9.96], [4.36, 7.67, 12.17], [2.8, 6.11, 11.96], [2.85, 6.35, 14.25], [4.64, 7.68, 14.26], [4.3, 7.77, 16.39], [2.93, 6.04, 16.51], [2.83, 6.2, 18.76], [4.42, 7.72, 18.54], [1.02, 10.59, 32.89], [-1.6, 7.98, 32.9], [4.43, 4.58, 32.69], [1.21, 7.79, 32.69], [-1.77, 4.56, 32.87], [1.19, 1.6, 32.88], [1.29, 4.66, 32.75], [4.34, 7.7, 32.75], [-0.29, 3.08, 31.24], [-3.39, 6.18, 31.33], [2.84, 9.46, 31.19], [2.8, 2.91, 31.19], [-0.46, 6.16, 31.19], [6.09, 6.2, 31.19], [2.81, 6.18, 31.42], [-0.29, 9.28, 30.93], [1.45, 7.55, 29.69], [4.18, 4.82, 29.69], [4.36, 7.73, 29.53], [1.27, 4.63, 29.53], [-1.87, 7.7, 29.54], [1.29, 10.87, 29.54], [1.16, 1.64, 29.41], [-1.73, 4.52, 29.41], [-3.39, 6.18, 27.98], [-0.29, 9.28, 27.89], [5.92, 6.02, 27.89], [-0.29, 6.34, 27.89], [2.98, 3.08, 27.89], [2.65, 9.29, 27.89], [-0.29, 3.08, 27.89], [2.82, 6.18, 27.75], [1.14, 4.5, 26.35], [4.49, 7.87, 26.34], [-1.83, 4.63, 26.23], [1.26, 1.53, 26.21], [4.37, 4.62, 26.24], [1.24, 7.75, 26.23], [1.37, 10.95, 26.11], [-1.95, 7.61, 26.11], [-0.31, 9.3, 24.66], [2.8, 6.2, 24.59], [2.84, 3.23, 24.58], [2.8, 9.15, 24.57], [5.76, 6.16, 24.59], [-0.14, 6.18, 24.57], [-3.37, 6.15, 24.56], [-0.28, 3.1, 24.45], [1.37, 1.41, 23.07], [-1.94, 4.73, 22.99], [-1.84, 7.74, 22.87], [1.24, 10.84, 22.87], [4.38, 7.73, 22.96], [1.3, 4.63, 22.93], [1.17, 7.81, 22.78], [4.38, 4.6, 22.72], [2.78, 6.27, 21.21], [-0.27, 3.07, 21.27], [-0.34, 6.04, 21.22], [6.01, 6.35, 21.22], [2.96, 9.33, 21.23], [2.65, 2.95, 21.2], [-0.3, 9.3, 21.35], [-3.4, 6.19, 21.18]], "relaxed_positions_A": [[-1.83, 4.55, 7.78], [2.83, 9.21, 7.42], [2.87, 9.23, 9.71], [-1.79, 4.58, 9.96], [-1.84, 4.57, 12.17], [2.8, 9.22, 11.96], [2.87, 9.07, 14.22], [-1.98, 4.58, 14.41], [-1.81, 4.54, 16.64], [2.76, 9.29, 16.46], [2.9, 9.3, 18.73], [-1.91, 4.6, 18.93], [-1.83, 7.65, 7.78], [-3.38, 6.11, 7.42], [-3.34, 6.13, 9.71], [-1.79, 7.68, 9.96], [-1.84, 7.67, 12.17], [-3.4, 6.11, 11.96], [-3.35, 6.28, 14.22], [-1.6, 7.67, 14.25], [-1.95, 7.68, 16.36], [-3.39, 6.04, 16.49], [-3.4, 6.11, 18.8], [-1.88, 7.65, 18.54], [1.27, 1.45, 7.78], [5.93, 6.11, 7.42], [5.97, 6.13, 9.71], [1.31, 1.48, 9.96], [1.26, 1.46, 12.17], [5.91, 6.11, 11.96], [-0.27, 12.15, 14.22], [1.1, 1.48, 14.26], [1.36, 1.43, 16.39], [5.88, 6.2, 16.46], [5.81, 6.04, 18.7], [1.25, 1.46, 18.46], [1.27, 4.55, 7.78], [-0.28, 3.0, 7.42], [-0.24, 3.02, 9.71], [1.31, 4.58, 9.96], [1.26, 4.57, 12.17], [-0.3, 3.01, 11.96], [-0.28, 3.21, 14.22], [1.49, 4.57, 14.24], [1.14, 4.6, 16.34], [-0.28, 2.93, 16.42], [-0.4, 3.1, 18.67], [1.25, 4.58, 18.54], [1.27, 7.65, 7.78], [-0.28, 6.11, 7.42], [-0.24, 6.13, 9.71], [1.31, 7.68, 9.96], [1.26, 7.67, 12.17], [-0.3, 6.11, 11.96], [-0.26, 5.95, 14.23], [1.1, 7.69, 14.27], [1.37, 7.62, 16.39], [-0.32, 6.2, 16.45], [-0.4, 6.01, 18.71], [1.23, 7.69, 18.47], [1.27, 10.76, 7.78], [-0.28, 9.21, 7.42], [-0.24, 9.23, 9.71], [1.31, 10.79, 9.96], [1.26, 10.77, 12.17], [-0.3, 9.22, 11.96], [-0.28, 9.42, 14.19], [1.48, 10.77, 14.26], [1.14, 10.8, 16.36], [-0.27, 9.12, 16.35], [-0.4, 9.32, 18.52], [1.25, 10.79, 18.54], [4.38, 4.55, 7.78], [2.83, 3.0, 7.42], [2.87, 3.02, 9.71], [4.42, 4.58, 9.96], [4.36, 4.57, 12.17], [2.8, 3.01, 11.96], [-3.33, 9.06, 14.23], [4.22, 4.58, 14.41], [4.4, 4.54, 16.63], [2.75, 3.08, 16.47], [2.87, 3.09, 18.71], [4.29, 4.61, 18.92], [4.38, 7.65, 7.78], [2.83, 6.11, 7.42], [2.87, 6.13, 9.71], [4.42, 7.68, 9.96], [4.36, 7.67, 12.17], [2.8, 6.11, 11.96], [2.86, 6.28, 14.23], [4.6, 7.68, 14.26], [4.24, 7.68, 16.36], [2.82, 6.02, 16.52], [2.81, 6.11, 18.79], [4.33, 7.66, 18.57], [0.97, 10.55, 32.93], [-1.64, 7.94, 32.93], [4.38, 4.53, 32.72], [1.16, 7.75, 32.73], [-1.82, 4.52, 32.91], [1.14, 1.56, 32.91], [1.25, 4.62, 32.78], [4.29, 7.66, 32.78], [-0.33, 3.04, 31.28], [-3.44, 6.14, 31.36], [2.79, 9.41, 31.23], [2.75, 2.86, 31.23], [-0.51, 6.12, 31.23], [6.04, 6.16, 31.23], [2.76, 6.14, 31.46], [-0.34, 9.24, 30.96], [1.41, 7.5, 29.72], [4.13, 4.78, 29.73], [4.32, 7.69, 29.56], [1.22, 4.59, 29.56], [-1.92, 7.66, 29.58], [1.25, 10.82, 29.58], [1.11, 1.59, 29.45], [-1.78, 4.48, 29.45], [-3.44, 6.14, 28.02], [-0.34, 9.24, 27.93], [5.87, 5.98, 27.93], [-0.33, 6.3, 27.93], [2.93, 3.03, 27.93], [2.61, 9.24, 27.93], [-0.34, 3.03, 27.93], [2.77, 6.14, 27.79], [1.09, 4.45, 26.38], [4.44, 7.82, 26.38], [-1.87, 4.57, 26.28], [1.2, 1.49, 26.19], [4.29, 4.61, 26.31], [1.18, 7.73, 26.2], [1.34, 10.91, 26.13], [-2.0, 7.56, 26.13], [-0.43, 9.34, 24.72], [2.72, 6.19, 24.58], [2.81, 3.25, 24.6], [2.85, 9.09, 24.54], [5.65, 6.1, 24.6], [-0.18, 6.05, 24.55], [-3.35, 6.04, 24.59], [-0.38, 3.08, 24.41], [1.34, 1.35, 23.21], [-2.01, 4.71, 22.88], [-1.92, 7.72, 22.92], [1.18, 10.82, 22.92], [4.37, 7.61, 22.83], [1.3, 4.54, 22.84], [1.03, 7.88, 22.95], [4.28, 4.63, 22.61], [2.5, 6.41, 21.23], [-0.33, 3.04, 21.27], [-0.33, 6.12, 21.25], [6.14, 6.36, 21.19], [2.78, 9.25, 21.26], [2.54, 2.76, 21.19], [-0.36, 9.26, 21.35], [-3.5, 6.19, 21.2]], "largest_force_eV_per_A": 0.075}, "run_times": ["structure search with the learned potential PET-MAD and D3 (160 atoms): 289 s on 16 vCPUs (Intel Xeon).", "r²SCAN+rVV10 relaxation of a slab in our DFT code, 9 runs (64 to 160 atoms): 53 to 1,457 s each on 16 vCPUs (AMD EPYC, Intel Xeon).", "r²SCAN+rVV10 single point of a slab in our DFT code, 7 runs (64 to 160 atoms): 76 to 355 s each on 16 vCPUs (AMD EPYC, Intel Xeon)."]}